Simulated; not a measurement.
{"formula": "ScAuZn2", "space_group": "F-43m", "property": "Mössbauer parameters", "of": {"nucleus": "197Au"}, "method": {"name": "r²SCAN", "program": "dft", "known_error": "In our tests on ten salts, and no alloy, its splittings missed the measured ones by 0.4 mm/s on average, and by as much where they were small."}, "notes": ["The parameters are for atoms at rest. They are calculated with harder PAW data than usual. Velocities are for the γ ray of 77.3 keV.", "The line was fitted to shifts from −1.47 to +2.45 mm/s, so one outside that range may be further off.", "The values leave out spin–orbit coupling."], "structure": {"cell": {"a": 6.42}, "sites": [["Sc", "4a", 0, 0, 0], ["Au", "4c", 0.25, 0.25, 0.25], ["Zn", "4b", 0.5, 0.5, 0.5], ["Zn", "4d", 0.75, 0.75, 0.75]], "relaxed_in": "r²SCAN", "starting_structure": "a calculated one from the Open Quantum Materials Database"}, "values": {"sites": {"Au": {"isomer_shift_mm_per_s": null, "quadrupole_splitting_mm_per_s": 0}}}, "ground_state": {"method": "r²SCAN", "program": "dft", "energy_above_hull_meV_per_atom": 34, "magnetic_order": "none"}, "notes_on_the_results": {"notes": ["At Au the isomer shift comes out as +4.81 mm/s.", "By Löwdin's projections, Au's d orbitals hold 9.64 electrons. These counts move charge from anions to cations, so they compare only between sites with like neighbours, and to about 0.03 electron.", "The isomer shift is against a source in Pt, from the density at the nucleus by a straight line that is fitted to the measured shifts of 12 sites. It misses those by nearly a fifth of their range, so the shift isn't given as a value."]}, "run_times": {"this_property": ["r²SCAN single point with electric field gradients, 2 runs (4 atoms, 800 eV cutoff): 42 s (18×18×18 k-mesh) and 79 s (25×25×25 k-mesh) on 4 vCPUs (AMD EPYC).", "r²SCAN single point (4 atoms, 15×15×15 k-mesh): 15 s on 4 vCPUs (AMD EPYC).", "Together these used 9.1 vCPU-minutes."]}}